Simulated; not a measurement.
{"reaction": "IrCp(cod) → Ir(cod) + Cp", "what": "Loss of Cp from (1,5-cyclooctadiene)(cyclopentadienyl)iridium as a radical, in the gas", "ligands": {"Cp": "cyclopentadienyl", "cod": "1,5-cyclooctadiene"}, "about": "Each species is calculated as one uncharged molecule in vacuum, in its lowest form found, whatever its form in a real solid, liquid or vapour. Molecules are chosen to fill series, and some have never been made.", "series": ["Loss of Cp from MCp(cod) as a radical, in the gas", "Loss of X from Ir(cod)X as a radical, in the gas", "Loss of Cp from IrCpZ (Z neutral) as a radical, in the gas"], "method": {"program": "The DFT code, in Gaussian basis sets, with all electrons and scalar relativity (X2C).", "structures": "Shapes, conformers and spins were searched with the learned potential OrbMol-v2. The lowest few of each spin were then relaxed in PBE0-D3(BJ), which also gave the harmonic vibrations. That used x2c-TZVPPall on C and H, and the energies' basis on other atoms.", "energies": "Single points on those structures, each with a search for lower electronic states, in x2c-TZVPPall (quadruple zeta from K on) with added diffuse functions, and with no counterpoise correction. Open shells are unrestricted, and so is a singlet where that lowers it. Each species has the spin that is lowest in ωB97M-V, which is the main method. ωB97M(2) is a double hybrid. Its second-order term can fail badly for a partly filled d shell, above all in the first row.", "CCSD(T)": "On restricted Hartree–Fock orbitals, in x2c-TZVPPall, plus MP2's change on going to x2c-QZVPPall with added diffuse functions. Hf to Hg instead have cc-pwCVTZ-PP and cc-pwCVQZ-PP, with core potentials. The valence is correlated, with any shells just under it, and the rest is frozen. It isn't extrapolated to a complete basis.", "thermal_terms": "An ideal gas at 1 bar, of rigid rotors with PBE0-D3(BJ)'s unscaled harmonic vibrations. The entropy of modes under about 100 cm⁻¹ is damped by Grimme's formula. Only one conformer counts, so entropies and free energies of floppy molecules are rough. All the methods share these terms, and the spin–orbit shift.", "charges_and_bond_orders": "Intrinsic charges and spin populations come from the DFT code's own form of intrinsic atomic orbitals, and bond orders are Wiberg–Mayer indices in similar orbitals.", "spin_orbit_coupling": "Its shift is that of self-consistent two-component PBE0, in a triple-zeta basis with spin–orbit core potentials on heavy atoms. A light degenerate radical has its first-order lowering instead, and a free F, Cl or Br atom has its hydride's shift plus that lowering (an atom's from the DFT code's built-in PBE atom)."}, "check_against_measurements": "This reaction counts as unchecked, as the check had too few cases like it. On 30 measured transition metals' bond enthalpies (nearly all to F, Cl or methyl, and none of them to Zr or Hf), ωB97M-V is off by a mean of 18 kJ/mol (4.8%), and passes the marks that were set beforehand.", "check_of_the_search": "Of 139 random reactions that were searched again, with 2.5 times the effort and other random starts, 0 of 263 species and 2 of 32 saddles came out over 4 kJ/mol lower. The largest fall in a barrier was 41 kJ/mol (13%). The reaction enthalpies moved by a mean of 0.1 kJ/mol (0.04%). That leaves out 1 whose repeat hadn't ended.", "products_less_reactants": {"enthalpy_at_298_K_kJ_per_mol": {"ωB97M-V": 482.2, "PBE0-D3(BJ)": 468.4, "r²SCAN-D4": 451.7, "ωB97M(2)": 515.7, "CCSD(T)": 484.0}, "agreement": "The 5 values agree on its sign. They span 64 kJ/mol, or 13% of ωB97M-V's.", "its_parts_kJ_per_mol": {"ωB97M-V electronic energy": 505.9, "spin–orbit shift": -5.3, "PBE0-D3(BJ) zero-point energy": -23.2, "heating to 298 K": 4.8}, "PBE0-D3(BJ)_entropy_at_298_K_J_per_mol_K": 211, "ωB97M-V_Gibbs_energy_at_1_bar_kJ_per_mol": {"298 K": 419, "500 K": 376, "700 K": 333}, "D3(BJ)_dispersion's_part_of_PBE0's_value_kJ_per_mol": 23.3}, "the_broken_bond_in_PBE0-D3(BJ)": {"ligand": "Cp", "binds": "by 5 of its 5 possible donor atoms", "distances_Å": {"Ir–C": [2.193, 2.23, 2.241, 2.266, 2.273]}, "sum_of_those_bonds'_orders": 1.24, "ligand's_intrinsic_charge_e": -0.38, "ligand's_Bader_charge_e": -0.25, "electronic_energy_to_part_the_unrelaxed_fragments_kJ_per_mol": 528, "their_relaxation_afterwards_kJ_per_mol": {"the rest": -19, "the ligand": -16}}, "ceilings_on_the_rate": {"method": "A rough ceiling, as no path was searched: the equilibrium constant, times the rate at which the two products would rejoin if every collision of hard spheres 5 Å across did so, and at most kT/h. A barrier to rejoining, a change of spin or the need to line up makes the real rate lower, perhaps by powers of ten. It's the forward rate alone, in the high-pressure limit, so a small molecule at a reactor's pressure can be far slower, and a surface far faster. The rates aren't checked against measurements, and an error of 10 kJ/mol changes one 8-fold at 300 °C. The methods share their entropies, whose error can be tenfold too, and isn't in the spread.", "200 °C": {"log10_of_the_rate_per_s": {"ωB97M-V": -32.4, "PBE0-D3(BJ)": -30.9, "r²SCAN-D4": -29.1, "ωB97M(2)": -36.1, "CCSD(T)": -32.6}, "spread_across_methods_in_powers_of_ten": 7.1, "in_ωB97M-V": {"set_by": "the products' parting", "ΔH_kJ_per_mol": 483, "log10_of_the_prefactor_of_exp(−ΔH/RT)_per_s": 20.8}}, "300 °C": {"log10_of_the_rate_per_s": {"ωB97M-V": -23.2, "PBE0-D3(BJ)": -21.9, "r²SCAN-D4": -20.4, "ωB97M(2)": -26.2, "CCSD(T)": -23.3}, "spread_across_methods_in_powers_of_ten": 5.8, "in_ωB97M-V": {"set_by": "the products' parting", "ΔH_kJ_per_mol": 482, "log10_of_the_prefactor_of_exp(−ΔH/RT)_per_s": 20.8}}, "400 °C": {"log10_of_the_rate_per_s": {"ωB97M-V": -16.6, "PBE0-D3(BJ)": -15.6, "r²SCAN-D4": -14.3, "ωB97M(2)": -19.2, "CCSD(T)": -16.8}, "spread_across_methods_in_powers_of_ten": 5.0, "in_ωB97M-V": {"set_by": "the products' parting", "ΔH_kJ_per_mol": 482, "log10_of_the_prefactor_of_exp(−ΔH/RT)_per_s": 20.7}}}, "species": [{"species": "IrCp(cod)", "name": "(1,5-cyclooctadiene)(cyclopentadienyl)iridium", "formula": "C13H17Ir", "spin": "singlet", "spins_tried": ["singlet", "triplet"], "starts_relaxed": {"by the learned potential": 54, "by DFT, until clearly higher": 2}, "in_PBE0-D3(BJ)": {"bonds_to_the_centre": [{"ligand": "Cp", "count": 1, "binds": "by 5 of its 5 possible donor atoms", "distances_Å": {"Ir–C": [2.193, 2.23, 2.241, 2.266, 2.273]}, "sum_of_those_bonds'_orders": 1.24, "ligand's_intrinsic_charge_e": -0.38}, {"ligand": "cod", "count": 1, "binds": "by 4 of its 4 possible donor atoms", "distances_Å": {"Ir–C": [2.091, 2.1, 2.101, 2.105]}, "sum_of_those_bonds'_orders": 2.29, "ligand's_intrinsic_charge_e": -0.45}], "angles_degrees": {"Cp–Ir–cod": [180]}, "centre's_charge_e": {"intrinsic": 0.82, "Bader": 0.56}, "dipole_moment_D": 0.9, "highest_filled_level_eV": -5.67, "orbital_gap_eV": 5.47, "zero_point_energy_kJ_per_mol": 703.3, "entropy_at_298_K_J_per_mol_K": 458, "strongest_harmonic_infrared_bands_[cm⁻¹,km/mol]": [[822, 66], [3009, 131], [3060, 106], [3116, 52], [3136, 93]], "atoms_Å": "Ir 0.000 0.000 0.000; C 0.529 0.474 -2.075; C -0.030 1.673 -1.528; C -1.365 1.393 -1.168; C -1.652 0.036 -1.514; C -0.493 -0.528 -2.109; H 1.530 0.369 -2.464; H 0.483 2.612 -1.397; H -2.051 2.079 -0.695; H -2.598 -0.462 -1.370; H -0.403 -1.522 -2.517; C 0.137 0.827 2.923; C 1.585 0.470 2.602; C 1.768 0.217 1.114; C 1.695 -1.097 0.545; C 1.389 -2.340 1.346; C 0.127 -2.168 2.187; C -0.819 -1.160 1.554; C -0.819 0.225 1.921; H -0.133 0.533 3.946; H 0.018 1.912 2.876; H 2.247 1.280 2.916; H 1.907 -0.409 3.165; H 2.449 0.907 0.622; H 2.337 -1.283 -0.313; H 2.248 -2.628 1.966; H 1.236 -3.157 0.636; H 0.373 -1.850 3.203; H -0.385 -3.127 2.292; H -1.781 -1.572 1.260; H -1.782 0.729 1.882"}}, {"species": "Ir(cod)", "name": "(1,5-cyclooctadiene)iridium", "formula": "C8H12Ir", "spin": "doublet", "⟨S²⟩_in_ωB97M-V": 0.758, "spins_tried": ["doublet", "quartet"], "starts_relaxed": {"by the learned potential": 46, "by DFT, until clearly higher": 2}, "in_PBE0-D3(BJ)": {"bonds_to_the_centre": [{"ligand": "cod", "count": 1, "binds": "by 4 of its 4 possible donor atoms", "distances_Å": {"Ir–C": [2.071, 2.071, 2.076, 2.076]}, "sum_of_those_bonds'_orders": 2.64, "ligand's_intrinsic_charge_e": -0.36}], "centre's_charge_e": {"intrinsic": 0.36, "Bader": 0.21}, "centre's_intrinsic_spin_population": 0.77, "dipole_moment_D": 0.17, "highest_filled_level_eV": -4.31, "orbital_gap_eV": 2.79, "zero_point_energy_kJ_per_mol": 474.8, "entropy_at_298_K_J_per_mol_K": 383, "strongest_harmonic_infrared_bands_[cm⁻¹,km/mol]": [[387, 34], [3019, 80], [3063, 71], [3108, 66], [3117, 54]], "atoms_Å": "Ir 0.000 0.000 0.000; C 2.768 0.505 0.814; C 1.932 1.067 1.983; C 0.456 0.720 1.887; C -0.498 1.578 1.253; C -0.142 2.872 0.560; C 1.035 2.747 -0.432; C 1.162 1.361 -1.040; C 1.993 0.344 -0.472; H 3.146 -0.483 1.089; H 3.653 1.137 0.660; H 2.336 0.684 2.922; H 2.038 2.153 2.032; H 0.074 0.077 2.680; H -1.521 1.530 1.624; H 0.078 3.660 1.291; H -1.031 3.201 0.017; H 1.973 3.004 0.065; H 0.905 3.484 -1.226; H 1.001 1.306 -2.117; H 2.407 -0.391 -1.161"}}, {"species": "Cp", "name": "cyclopentadienyl radical", "formula": "C5H5", "smiles": "[CH]1C=CC=C1", "spin": "doublet", "⟨S²⟩_in_ωB97M-V": 0.767}], "run_times": ["search over shapes, conformers and spins, with the learned potential OrbMol-v2, 3 runs (10 to 31 atoms): 20 to 294 s each on 4 vCPUs (AMD EPYC).", "PBE0-D3(BJ) relaxations and vibrations, in the DFT code (31 atoms): 364 s on 16 vCPUs (AMD EPYC).", "single points in four functionals, with PBE0's charges and bond orders, in the DFT code (31 atoms): 269 s on 16 vCPUs (AMD EPYC).", "PBE0-D3(BJ) relaxations and vibrations, in the DFT code (21 atoms): 680 s on 8 vCPUs (AMD EPYC).", "single points in four functionals, with PBE0's charges and bond orders, in the DFT code (21 atoms): 420 s on 8 vCPUs (AMD EPYC).", "PBE0-D3(BJ) relaxations and vibrations, in the DFT code (10 atoms): 28 s on 4 vCPUs (AMD EPYC).", "single points in four functionals, with PBE0's charges and bond orders, in the DFT code (10 atoms): 54 s on 4 vCPUs (AMD EPYC).", "PBE0 single points without and with spin–orbit coupling, in the DFT code (31 atoms): 21 s on 16 vCPUs (AMD EPYC).", "CCSD(T) in a triple-zeta basis, and MP2 in a quadruple-zeta one, in the DFT code, 2 runs (21 to 31 atoms): 105 to 109 s each on one H200.", "PBE0 single points without and with spin–orbit coupling, in the DFT code (21 atoms): 120 s on 8 vCPUs (AMD EPYC).", "PBE0 single points without and with spin–orbit coupling, in the DFT code (10 atoms): 14 s on 4 vCPUs (AMD EPYC).", "CCSD(T) in a triple-zeta basis, and MP2 in a quadruple-zeta one, in the DFT code (10 atoms): 66 s on 8 vCPUs (AMD EPYC).", "PBE0-D3(BJ) single points of the two unrelaxed fragments, in the DFT code (21 atoms): 24 s on 8 vCPUs (AMD EPYC)."]}